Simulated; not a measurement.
{"formula": "NaGaSeS", "space_group": "I2_12_12_1", "property": "band gap", "method": {"name": "HSE06, without phonons or spin–orbit coupling, but for the values that name the coupling", "program": "dft", "known_error": "In our tests on 150 semiconductors to which it gave 1 to 4 eV, HSE06 missed the measured gap by 0.3 eV on average, and was up to about 1 eV too narrow in ionic ones."}, "structure": {"cell": {"a": 6.406, "b": 6.558, "c": 9.104}, "sites": [["Na", "4c", 0, 0.25, 0.0983], ["Ga", "4c", 0, 0.25, 0.6198], ["Se", "4a", 0.7006, 0, 0.25], ["S", "4b", 0.25, 0.9333, 0]], "relaxed_in": "r²SCAN+rVV10", "starting_structure": "a calculated one from the Open Quantum Materials Database"}, "values": {"band_gap_eV": 3.29, "gap_type": "direct", "valence_top_at": "Γ", "conduction_bottom_at": "Γ", "least_direct_gap_eV": 3.29, "band_gap_with_spin_orbit_eV": 3.27}, "ground_state": {"method": "r²SCAN+rVV10", "program": "dft", "energy_above_hull_meV_per_atom": 7, "band_gap_eV": 2.79, "magnetic_order": "none"}, "notes_on_the_results": {"notes": ["The gap with spin–orbit coupling is HSE06's, less the 0.02 eV that the coupling takes from the gap in r²SCAN on this structure."]}, "run_times": {"this_property": ["HSE06 single point with band energies (8 atoms, 48 k-points, bands at 2 k-points): 20 s on 16 vCPUs (AMD EPYC).", "r²SCAN single point, 2 runs (8 atoms): 7 s (48 k-points) and 11 s (192 k-points) on 4 vCPUs (AMD EPYC).", "r²SCAN single point with band energies, 2 runs (8 atoms, 48 k-points): 8 s (bands at 4 k-points) and 22 s (bands at 76 k-points) on 4 vCPUs (Intel Xeon).", "r²SCAN+SOC single point with band energies (8 atoms, 48 k-points, with a search for the band edges over many further k-points): 30 s on 16 vCPUs (AMD EPYC).", "Together these used 17 vCPU-minutes.", "Of these, the runs added for a study of the band edges with spin–orbit coupling (methods run: r²SCAN, r²SCAN+SOC) used 11 vCPU-minutes.", "A calculation may also rest on runs that weren't added for it."]}}